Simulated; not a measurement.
{"formula": "ScRuZn4", "space_group": "F-43m", "property": "relaxed structure and formation energy", "method": {"name": "r²SCAN", "program": "dft", "known_error": "On alloys and other crystals with few anions or none in our tests, it missed measured formation enthalpies by 0.05 eV per atom and volumes by 1.5% on average. Its competing phases and elements may have used one too. Put on one zero, their energies agreed within 0.13 meV per atom in nine of ten, but about one magnetic run in fifty ended in another state."}, "notes": ["A learned potential took the relaxation's first steps, and DFT finished it. No distortion of lower symmetry was looked for, except any that an order of spins or orbitals brings, so the crystal may be unstable against one.", "The hull is built from a list of measured and predicted phases of these elements, in the same method. Most of those were relaxed by a learned potential and then loosely by DFT, which in a few left the potential's cell as it was.", "In our tests the cohesive energies of 22 transition metals missed by 0.4 eV per atom on average, and a compound carries its elements' errors in proportion.", "The states at the Fermi level are averaged over about 0.1 eV.", "The formation energy is relative to hcp Sc (ferromagnetic in r²SCAN, unlike the real metal; the moments lower that metal by about 40 meV per Sc atom), hcp Ru and hcp Zn.", "Our list of phases has no other structure of this formula, so none was compared.", "This is the lowest state found from five collinear starts."], "values": {"formation_energy_eV_per_atom": -0.362, "energy_above_hull_meV_per_atom": 0, "cohesive_energy_eV_per_atom": 3.06, "band_gap_eV": 0.0, "states_at_fermi_level_per_eV_per_atom": 0.6, "unenhanced_sommerfeld_coefficient_mJ_per_K2_per_mol_of_atoms": 1.41, "density_g_per_cm3": 7.88, "volume_Å3_per_atom": 14.32, "magnetic_order": "none", "dimensions_of_bonding": 3, "is_polar": false, "nearest_neighbours_Å": {"Zn–Zn": 2.46, "Ru–Zn": 2.9, "Sc–Zn": 2.91}, "neighbours": {"Sc": "12 Zn at 2.91 Å and 4 Ru at 3.03 Å", "Ru": "12 Zn at 2.90 Å and 4 Sc at 3.03 Å", "Zn": "6 Zn (3 at 2.46 and 3 at 2.50 Å), 3 Ru at 2.90 Å and 3 Sc at 2.91 Å [icosahedron]"}, "lowest_mixture_of_other_formulas": [{"formula": "ScRuZn2", "space_group": "I4/mmm", "share_of_atoms": 0.444, "formation_energy_eV_per_atom": -0.438, "structure_is_from": "Alexandria"}, {"formula": "ScRu2Zn20", "space_group": "Fd-3m", "share_of_atoms": 0.426, "formation_energy_eV_per_atom": -0.187, "structure_is_by_analogy": true}, {"formula": "Sc2RuZn4", "space_group": "P4/nmm", "share_of_atoms": 0.13, "formation_energy_eV_per_atom": -0.442, "structure_is_by_analogy": true}], "energy_above_that_mixture_meV_per_atom": -30}, "structure": {"cell": {"a": 7.004}, "sites": [["Sc", "4a", 0, 0, 0], ["Ru", "4c", 0.25, 0.25, 0.25], ["Zn", "16e", 0.624, 0.624, 0.624]], "relaxed_in": "r²SCAN", "before_relaxation": {"source": "a calculated one from the Alexandria database", "space_group": "F-43m", "cell": {"a": 7.083}, "sites": [["Sc", "4a", 0, 0, 0], ["Ru", "4c", 0.25, 0.25, 0.25], ["Zn", "16e", 0.6241, 0.6241, 0.6241]]}}, "notes_on_the_results": {"notes": ["The relaxed crystal is itself among the listed phases, one from Alexandria."]}, "run_times": {"relaxation_and_ground_state": ["The learned potential PET-MAD, first guess at the structure, which DFT may not use (6 atoms): 25 s on 4 vCPUs (AMD EPYC).", "r²SCAN single point, 12 runs: from 6 s (6 atoms, 7×7×7 k-mesh, light settings) to 29 s (12 atoms, 256 k-points, spin-polarised, light settings) on 4 vCPUs (AMD EPYC), summing to 2.6 min.", "r²SCAN relaxation, 2 runs (6 atoms, 432 k-points, spin-polarised, 4 steps): 15 to 16 s each on 4 vCPUs (AMD EPYC).", "r²SCAN single point with band energies (6 atoms, 8×8×8 k-mesh, bands at 96 k-points): 13 s on 4 vCPUs (AMD EPYC).", "Together these used 15 vCPU-minutes."]}}